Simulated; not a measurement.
{"formula": "Ga5As3Se3", "space_group": "Pmm2", "property": "point defect", "of": {"defect": "F on Se's site", "site": ["Se", "1b", 0, 0.5, 0.7553]}, "method": {"name": "HSE06 supercell at one k-point, with the atoms held where r²SCAN+rVV10 left them after a search in PBEsol, and corrected for its size", "program": "VASP 6.6.1, with our DFT code for the band gap and the permittivities, and pydefect 0.10.1 for the correction"}, "notes": ["Charges from +1 to −3 were calculated, in a supercell of 55 atoms whose images lie 9.7 Å apart. There, at one mean-value k-point, away from Γ, VASP relaxed 19 defect structures with PBEsol, and then, with r²SCAN+rVV10, the best at each charge that the defect held. A relaxation stops, often at its first step in the second functional, once it is predicted to gain under 4 meV more in the first or 8 meV in the second, and that gain is counted. One that runs out of steps may have up to 50 meV left. The size correction (after Kumagai and Oba) uses a static permittivity of 11.1 to 12.8 by axis. Of two sites it is on the one that is lowest at a charge of +1, by 0.88 eV in PBEsol. Its other charges were started only there, and on another site its levels may differ.", "Only the nearest neighbours are listed, so longer bonds may be left out."], "caution": "The crystal's structure or ground state is in some doubt; see the notes after the results.", "structure": {"cell": {"a": 3.932, "b": 11.768, "c": 5.62}, "sites": [["Ga", "1a", 0, 0, 0], ["Ga", "2g", 0, 0.3419, 0.0079], ["Ga", "2h", 0.5, 0.1695, 0.5033], ["As", "1c", 0.5, 0, 0.2541], ["As", "2g", 0, 0.1718, 0.7573], ["Se", "1b", 0, 0.5, 0.7553], ["Se", "2h", 0.5, 0.3454, 0.2768]], "relaxed_in": "r²SCAN+rVV10", "starting_structure": "a calculated one, made by putting other elements into a structure from the Materials Project or the Crystallography Open Database and relaxing it with the learned potential PET-OMat"}, "values": {"host_band_gap_eV": 1.47, "stable_charges": [1, -1], "transition_levels": [{"charges": "+1/-1", "above_valence_band_eV": 1.27, "below_conduction_band_eV": 0.2}]}, "ground_state": {"method": "r²SCAN+rVV10", "program": "our DFT code", "energy_above_hull_meV_per_atom": 7, "magnetic_order": "none"}, "notes_on_the_results": {"notes": ["VASP then ran HSE06 on four of the defect's structures and on the perfect cell, with the atoms held. Those are the states that were stable in r²SCAN or might become so, and the hybrid hasn't tested any other charge. The valence-band top is the perfect cell's highest level, moved by r²SCAN's step from its k-point to the true top, and the gap of 1.5 eV is HSE06's by our DFT code.", "As the Fermi level rises through the gap, the defect's charge goes from +1 to −1. (+1/−1) lies 1.27 eV above the valence-band top and 0.20 eV below the conduction-band bottom. It takes more than one electron at once (negative U), and there the charge 0 lies 0.16 eV higher.", "Counting from the valence-band top, the study from r²SCAN+rVV10's energies, in the same gap, has (+1/−1) at 1.11 eV.", "At a charge of +1, it has 2 Ga at 1.99 Å, where Se had 2 Ga at 2.34 Å, and lies 1.0 Å off the site. At a charge of −1, it has 1 Ga at 1.84 Å, where Se had 2 Ga at 2.34 Å (of which 1 Ga is now 3.14 Å away), and lies 1.2 Å off the site.", "The remaining notes are on the crystal's structure and ground state.", "At its size, the gap in r²SCAN+rVV10 is typically 20 to 40% too narrow, by our tests, and can be under half the real one."], "on_the_method": {"known_error": "Twenty donors' levels were 0.13 eV from measured ones on average, but the eight deeper than 0.1 eV were 0.3 off and the worst 1.2."}}, "run_times": {"this_property": ["Our DFT code, r²SCAN single point, 2 runs (11 atoms): 19 s (32 k-points) and 36 s (140 k-points) on 4 vCPUs (AMD EPYC).", "Our DFT code, r²SCAN single point with band energies (11 atoms, 100 k-points, bands at 118 k-points): 21 s on 16 vCPUs (AMD EPYC).", "Our DFT code, r²SCAN single point with band energies (11 atoms, 100 k-points, bands at 26 k-points): 25 s on 4 vCPUs (AMD EPYC).", "Our DFT code, HSE06 single point with band energies (11 atoms, 64 k-points, bands at 1 k-point): 3.2 min on 16 vCPUs (Intel Xeon).", "Our DFT code, r²SCAN single point with band energies (11 atoms, 72 k-points, bands at 4 k-points): 24 s on 4 vCPUs (Intel Xeon).", "Our DFT code, r²SCAN DFPT Γ-point phonons, permittivity and Born charges with their ground state (11 atoms, 100 k-points, further k-points of its own for the field's response): 3.0 min on 16 vCPUs (Intel Xeon).", "pydefect, finite-size charge corrections, 25 runs: 1 to 3 s each on 4 vCPUs, summing to 44 s.", "Its runs, timed or not, include those on the perfect crystal, and the semilocal search for the defect's structures."]}}